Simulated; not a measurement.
{"formula": "SmYbS3", "space_group": "Cmcm", "property": "effective masses", "method": {"name": "r²SCAN without spin–orbit coupling or phonons, as the bare bands' conductivity masses, averaged over each edge's carriers at 300 K", "program": "Our DFT code and BoltzTraP2 26.3.1", "known_error": "Our tests don't cover masses that fail their checks, or that are from a gap under 0.1 eV."}, "notes": ["Carrier masses, by BoltzTraP2 on our DFT code's bands in r²SCAN without spin–orbit coupling, whose gap is 0.05 eV. They are averaged over the carriers in all of a band edge's valleys at 300 K, with one relaxation time. The figures in these notes are only a guide, and aren't given as values.", "The remaining notes are on the crystal's structure and ground state.", "Sm is calculated as trivalent, with its 4f electrons held in the core, so their moment and levels are left out. Its PAW file is pslibrary's, regenerated with an added f projector that was set by agreement with VASP.", "r²SCAN binds trivalent Yb too weakly, by about 0.6 eV for each Yb atom beyond its usual error, and divalent YbCl₂ by 0.4, in our tests against measurement. It also puts Yb's filled 4f levels too high, which narrows the gap of a compound of divalent Yb or closes it.", "Beside the open 4f shell of trivalent Ce, Eu or Yb, the gap in r²SCAN usually opens at the 4f levels, and was 4 to 8 times too narrow in our tests on five oxides.", "The ground state's values with spin–orbit coupling are our DFT code's without it, plus the changes that VASP finds in r²SCAN, since our DFT code can't add it with our PAW files that hold 4f electrons in the core.", "r²SCAN can choose the wrong magnetic order, or give one to a crystal that really has none."], "caution": "Some of these results are doubtful; see the notes after them.", "structure": {"cell": {"a": 3.853, "b": 12.553, "c": 9.454}, "sites": [["Sm", "4c", 0, 0.252, 0.25], ["Yb", "4a", 0, 0, 0], ["S", "4c", 0, 0.9099, 0.25], ["S", "8f", 0, 0.3558, 0.5675]], "relaxed_in": "r²SCAN", "starting_structure": "a guess, made by putting other elements into another crystal's structure, and relaxing or resizing it with learned potentials"}, "values": {"electron_mass_mₑ": null, "hole_mass_mₑ": null}, "ground_state": {"method": "r²SCAN", "program": "our DFT code", "energy_above_hull_meV_per_atom": 26, "magnetic_order_without_the_4f_moments_of_Sm": "antiferromagnetic"}, "notes_on_the_results": {"notes": ["Electrons: 4.44 mₑ along b, 6.99 along c and 9.47 along a, with a harmonic mean of 6.33. Their density-of-states mass, with all bands and valleys, is 10.2 mₑ. At the edge's own wavevector, the next band of its spin lies 0.06 eV higher. Among the states within 0.1 eV of the edge, that vertical distance falls to zero.", "Holes: 0.53 mₑ along a, 1.16 along b and 1.22 along c, with a harmonic mean of 0.84. Their density-of-states mass, with all bands and valleys, is 0.86 mₑ. At the edge's own wavevector, the next band of its spin lies 0.07 eV lower. Among the states within 0.1 eV of the edge, that vertical distance falls to zero.", "The magnetic cell is twice as large as the crystal's primitive cell. That folds the bands, so the next band can be the same one, brought from another wavevector.", "With a gap under 0.1 eV the masses are unsure, since a slight error in the levels could close it, or change a light mass greatly."]}, "run_times": {"this_property": ["Our DFT code, r²SCAN single point with band energies, 7 runs (20 atoms, 320 k-points, spin-polarised): from 57 s (bands at 1 k-point) to 3.1 min (bands at 320 k-points) on 16 vCPUs, summing to 15 min.", "BoltzTraP2, band interpolation and Boltzmann transport (20 atoms, 16 bands, 689 irreducible k-points): 35 s on 4 vCPUs (AMD EPYC).", "Together these used 4.1 vCPU-hours."]}}